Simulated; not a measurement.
{"formula": "Ag2Zn3", "space_group": "I4/mmm", "property": "plasma frequency and Fermi velocity", "method": {"name": "r²SCAN", "program": "The DFT code and BoltzTraP2 26.3.1", "known_error": "In our tests on 28 metals, its plasma frequencies missed the measured ones by 13% in the median and were mostly too high, most of all in the magnets Fe and FeSn, at 1.7 and 2.6 times the measured."}, "notes": ["BoltzTraP2 interpolated the bands from 641 irreducible k-points. The sums over the Fermi surface are at 300 K, without spin–orbit coupling. The plasma frequency is Drude's, unscreened. All electrons are taken to have one mean free path λ, which isn't calculated. Correlations that make electrons heavier are left out."], "structure": {"cell": {"a": 2.942, "c": 17.611}, "sites": [["Ag", "4e", 0, 0, 0.3983], ["Zn", "2a", 0, 0, 0], ["Zn", "4e", 0, 0, 0.2043]], "relaxed_in": "r²SCAN", "starting_structure": "a calculated one from the Alexandria database"}, "values": {"plasma_frequency_eV": 8.69, "rms_fermi_velocity_1e5_m_per_s": 14.5, "resistivity_times_mean_free_path_1e-16_ohm_m2": 9.7, "lowest_plasma_frequency_eV": 8.69, "highest_plasma_frequency_eV": 8.7, "resistivity_times_mean_free_path_along_best_axis_1e-16_ohm_m2": 9.43, "resistivity_times_mean_free_path_along_worst_axis_1e-16_ohm_m2": 10.3}, "ground_state": {"method": "r²SCAN", "program": "dft", "energy_above_hull_meV_per_atom": 26, "magnetic_order": "none"}, "notes_on_the_results": {"notes": ["The plasma frequency is 8.70 eV in the ab plane and 8.69 along c, with a root mean square of 8.69. On their own k-mesh, these sums have 0.21 states per eV and atom at the Fermi level.", "The resistivity times λ is 9.43 × 10⁻¹⁶ Ω m² in the ab plane and 10.3 along c, with a harmonic mean of 9.70."]}, "run_times": {"this_property": ["r²SCAN single point with band energies, 4 runs (5 atoms, 675 k-points): from 8 s (bands at 106 k-points) to 24 s (bands at 320 k-points) on 4 vCPUs, summing to 60 s.", "r²SCAN single point with band energies (5 atoms, 675 k-points, bands at 641 k-points): 9 s on 16 vCPUs (Intel Xeon).", "BoltzTraP2, band interpolation and Boltzmann transport, 3 runs (5 atoms, 4 bands): from 9 s (273 irreducible k-points) to 10 s (106 irreducible k-points) on 4 vCPUs (AMD EPYC), summing to 28 s.", "Together these used 8.3 vCPU-minutes."]}}